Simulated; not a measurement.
{"formula": "NiCoSb2S2", "space_group": "P2_1", "property": "magnetic ground state among collinear orders", "method": {"name": "r²SCAN", "program": "dft", "known_error": "On metals of V to Ni other than oxides and halides in our tests, it told rightly whether a magnet has a net moment or is an antiferromagnet in 82 of 96, made strong magnets' net moments 14% too large on average, and gave moments to 13 of 22 that have no magnetic order. Its competing phases and elements may have used any of our builds. Put on one zero, their energies agreed within 0.13 meV per atom in nine of ten, but about one magnetic run in fifty ended in another state."}, "notes": ["The moments are spins alone, and a site's is that within a sphere whose radius is about 0.4 of its atom's shortest bond.", "A label such as Sb2 counts that element's sites, in the structure's order.", "The values with spin–orbit coupling rest on a further run, with no atom moved and the spins started along c. All the others leave it out.", "The polarisation is averaged over about 0.1 eV.", "In our tests r²SCAN made most magnetic metals' net moments too large, a few by over half. A weak moment can be several times too large, and even a large one may not be real."], "caution": "Some of these results are doubtful; see the notes after them.", "structure": {"cell": {"a": 5.905, "b": 5.903, "c": 5.901, "beta": 89.97}, "sites": [["Ni", "2a", 0.0175, 0, 0.2324], ["Co", "2a", 0.4843, 0.0338, 0.7333], ["Sb", "2a", 0.1299, 0.3937, 0.3744], ["Sb", "2a", 0.3781, 0.6462, 0.8781], ["S", "2a", 0.1247, 0.1356, 0.8661], ["S", "2a", 0.385, 0.8959, 0.3733]], "relaxed_in": "r²SCAN", "starting_structure": "a calculated one from the Materials Project"}, "values": {"magnetic_order": "ferromagnetic", "kind_of_order_is_decided_in_this_method": true, "net_moment_μB_per_formula_unit": 1.0, "magnetisation_T": 0.11, "site_moments_μB": {"Ni": 0.53, "Co": 0.64, "Sb2": -0.04, "S1": 0.05}, "spin_polarisation_at_fermi_level_percent": 99, "whole_band_gap_of_the_insulating_spin_eV": 0.81, "with_spin_orbit": {"sizes_of_spin_moments_μB": {"Ni": 0.53, "Co": 0.63}, "net_spin_moment_μB_per_formula_unit": 1.0}, "without_it_on_the_same_k_points": {"sizes_of_spin_moments_μB": {"Ni": 0.53, "Co": 0.64}, "net_spin_moment_μB_per_formula_unit": 1.0}, "list_of_orders": [{"order": "parallel spins", "energy_meV_per_magnetic_atom": 0}, {"order": "spins opposed in all of the Ni–Ni pairs at 4.03 Å, none of the Co–Co pairs at 4.04 Å, 1/4 of the Co–Ni pairs at 4.04 Å and 1/3 of the Co–Co pairs at 5.90 Å (0.4 μB on Co)", "energy_meV_per_magnetic_atom": 23}, {"order": "spins opposed in none of the Ni–Ni pairs at 4.03 Å, all of the Co–Co pairs at 4.04 Å, 3/4 of the Co–Ni pairs at 4.04 Å and 1/3 of the Co–Co pairs at 5.90 Å (0.2 μB on Co)", "energy_meV_per_magnetic_atom": 30}]}, "ground_state": {"method": "r²SCAN", "program": "dft", "energy_above_hull_meV_per_atom": 20}, "notes_on_the_results": {"notes": ["By their coarse meshes of k-points, the list's energies can be several meV off.", "This is the lowest state found from 23 collinear starts. The list's distances and energies, per Ni or Co atom, are from rougher runs with fewer k-points, on the structure relaxed from parallel spins. With the two compared states relaxed and with the full k-points, the best other state of short period (spins opposed in none of the Co–Co pairs at 4.04 Å and 1/3 at 5.90 Å) lies 38 meV per Ni or Co atom higher. An order that turns over less often, as with two layers up and two down, or unevenly, as with one spin in four, lies closer to parallel spins, at +22 meV per Ni or Co atom with the full k-points, but isn't counted as the best other state. At least one more order whose period is longer than the shortest in its direction lies closer too, and isn't counted either. The list leaves out further states, from +34 up.", "It is a half-metal, with its gap in the minority spin."]}}